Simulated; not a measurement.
{"formula": "SrCuSbSe3", "space_group": "P2_1/m", "property": "Bader charges", "method": {"name": "r²SCAN+rVV10, with Bader's analysis of the density", "program": "our DFT code", "known_error": "In our tests on over 100 crystals, our DFT code's and VASP's mean charges of an element differed by 0.01 e in the median, and by about 0.3 e at most, in perchlorates, where our DFT code's match a calculation with all the electrons."}, "notes": ["Sites are numbered by element in the order of the structure's list, and are given only where an element's atoms differ by 0.05 e or more.", "A Bader charge is not an oxidation state: in a salt it's usually smaller, and in an alloy it also counts how the atoms share the space.", "Our own script averages the atoms' charges, and gives any maximum of the density on a bond between two like atoms of a non-metal or metalloid to those atoms.", "The values leave out spin–orbit coupling.", "The remaining notes are on the crystal's structure and ground state.", "r²SCAN+rVV10 puts Cu's and Ag's filled d levels too high, so such a compound's gap is typically 0.6 to 1.1 eV too narrow, and can close."], "structure": {"cell": {"a": 8.588, "b": 4.071, "c": 8.912, "beta": 103.3}, "sites": [["Sr", "2e", 0.1812, 0.25, 0.2443], ["Cu", "2e", 0.0721, 0.25, 0.5773], ["Sb", "2e", 0.6677, 0.25, 0.158], ["Se", "2e", 0.1061, 0.25, 0.8689], ["Se", "2e", 0.5652, 0.25, 0.8278], ["Se", "2e", 0.7793, 0.25, 0.4837]], "relaxed_in": "r²SCAN+rVV10", "starting_structure": "a calculated one from the Alexandria database"}, "values": {"mean_charges_e": {"Sr": 1.5, "Cu": 0.3, "Sb": 1.11, "Se": -0.97}, "charges_of_unlike_sites_e": {"Se1": -1.02, "Se2": -0.95, "Se3": -0.93}, "mean_basin_volumes_Å3": {"Sr": 19.4, "Cu": 13.8, "Sb": 21.2, "Se": 32.3}}, "ground_state": {"method": "r²SCAN+rVV10", "program": "our DFT code", "energy_above_hull_meV_per_atom": 49, "magnetic_order": "none"}, "run_times": {"this_property": ["Our DFT code, r²SCAN+rVV10 single point with Bader charges (12 atoms, 144 k-points): 15 s on 16 vCPUs (AMD EPYC)."]}}